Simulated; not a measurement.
{"step": "NiCl2* → NiCl* + Cl*", "covered_by": "Si*, 14 in the cell, or 13.4 a nm²", "face": "δ-Ni₂Si(100)", "about": "Part of a network of reactions for the thermal atomic layer deposition of Ni2Si on itself. The slab was cut from the crystal at rev-vdW-DF2's lattice (a = 5.016, b = 3.715, c = 7.040 Å), and is 6.9 Å thick, with its lowest 44% of atoms held and Ni outermost. In rev-vdW-DF2 it had the lowest surface energy, by only 1 to 3%, of 57 endings of 9 low-index faces that aren't polar, each in its smallest cell, at chemical potentials midway between those of the film's equilibria with its two neighbouring solids. In rev-vdW-DF2's tests of this slab with Cl, CO and an adatom, a finer k-mesh than the energies' moved an energy of adsorption by up to 0.007 eV (0.5%), a wider cell (where the site was the same) by 0.009 eV (0.7%), and more held layers by 0.07 eV (5.0%), where the percentages are of those energies' mean size. The film is taken to be this form of the crystal, though it may grow in another, or be amorphous.", "method": "Plane-wave PAW DFT in our DFT code. rev-vdW-DF2 made the structures and vibrations, from starts that learned potentials proposed, and r²SCAN+rVV10, optB88-vdW and RPBE are single points on those structures. optB88-vdW is close kin to rev-vdW-DF2, so their agreement shows little. RPBE has no dispersion, so it binds large fragments too weakly, to the slab and to each other. A star marks what is adsorbed. Energies are electronic, with no zero-point energy unless they say so. PET-MAD ran with D3 dispersion. The slab is Ni48Si24, with its lowest 32 atoms held, in a cell of 1.05 nm² by 25 Å, with a dipole correction. Its k-mesh is 2×2 shifted for structures and 3×3 for energies, which are extrapolated from a Gaussian smearing of 0.2 eV. Each energy had a search for lower electronic states. rev-vdW-DF2's also tested for a magnet, and the other methods have spin only where it found one. In a bond or a structure the slab's atoms are marked (s) and the layer's (l), and z is from the slab's highest atom under the layer alone. Atoms count as bonded within 1.22 times the sum of their covalent radii plus 0.1 Å, and hollows of different stacking aren't told apart. Wavenumbers are with the slab held still, so by the reduced mass the stretch of a bond to one of its atoms is too low, by up to about half where that atom is much the lighter. The layer is held still too, so the stretch of a heavy atom's bond to one of its light atoms can be several times too low. The layer serves as the surface. Its atoms stay near their places in the lowest arrangement found in which all touch the slab, and none of the slab's moves by over about 1.8 Å. Each energy is taken against that layer alone. Whatever the equation names is added to the whole layer. Whether such a layer would form, or last at a process's temperature, isn't tested here. Each reactant and product is at its lowest found, in a cell of its own with the whole layer.", "the_layer_alone_in_rev-vdW-DF2": {"copies_by_their_bonds": {"Si to 2 Ni": 4, "Si to 3 Ni and 2 Si": 4, "Si to 2 Ni and 1 Si": 2, "Si to 3 Ni and 1 Si": 2, "Si to 1 Ni": 2}, "contacts_of_bonding_length_between_copies": {"Si–Si": 18}}, "search": "The learned potential PET-MAD began 18 scans and 40 guesses with the bonds half made, and refined the lowest. DFT tried 3 of its lowest paths, and a lower one may exist. Moves between sites are taken to be faster than the step.", "known_errors": ["Against 15 barriers of small molecules on Ru, Rh, Ir and NiAl, derived from measurements (three are those of functionals that match molecular beams, one of them RPBE), the mean absolute error was 0.41 eV (46% of the mean size) in rev-vdW-DF2, 0.50 (55%) in r²SCAN+rVV10, 0.35 (39%) in optB88-vdW and 0.16 (18%) in RPBE. On average rev-vdW-DF2 put the 7 from the gas 0.56 eV (77%) too low, the 5 splittings on the surface 0.29 eV (31%) too low and the 3 recombinations 0.28 eV (22%) too high. In rev-vdW-DF2, 29 differences between them of over 0.2 eV (0.87 on average) were 58% off, and 86% had the right sign. So rev-vdW-DF2 missed our pass mark (0.2 eV and 25%, with differences under 50% off and 85% right in sign). RPBE met it. Trends between faces are barely tested. No measured case had a halogen, a precursor or a large ligand, or was on Mo or a silicide.", "In all 26 whole reactions that were checked against tabulated enthalpies (of metal halides, carbonyls and RuO₄), all four methods put the way from the gaseous precursor to the film too far uphill, by a mean 1.6 to 1.9 eV a molecule (47% to 57% of the mean size). Their spread doesn't show this error, and how it's shared among the steps is unknown.", "That check is of clean faces. Among spectators only two values were checked, water's binding among O on Ru and CO's barrier to burning among O on Rh (with 0.44 of a layer, against the measured 0.5), and the mean absolute error was 0.18 eV (20% of the mean size) in rev-vdW-DF2, 0.33 (37%) in r²SCAN+rVV10, 0.18 (21%) in optB88-vdW and 0.27 (30%) in RPBE. These are too few for a pass.", "A lower arrangement may exist. A fragment that is no step's reactant has seldom had such a start.", "Of 161 random states and tops on covered faces, a search twice as long from another seed found one lower by over 0.1 eV for 29 (18%), by 1.12 eV at most, and only a higher one for 25. It found one for 1 of the 2 that had none.", "In 14 random cases with no spin in the narrower cells, VASP's r²SCAN+rVV10 gave the saddles' heights over their two ends within 0.008 eV of this program's on average (1.0% of their mean size), and 0.04 eV at worst."], "outcome": "The top is a saddle that was converged on DFT's forces, with a negative curvature along its mode. DFT relaxations from its two sides gave the structures before and after it. Those could stop at 0.05 eV/Å, so either may be a shelf and no true minimum. The saddle's mode hardly changes the reacting Ni–Cl distance, so it's mainly another motion, such as a turn, a slide or an approach to the slab.", "top_above_the_reactants_eV": {"covered": {"rev-vdW-DF2": 0.14, "r²SCAN+rVV10": 0.16, "optB88-vdW": 0.14, "RPBE": 0.22, "range": "0.08 eV, 48% of their mean size (0.02 eV without RPBE)"}, "clean": {"rev-vdW-DF2": 0.22, "r²SCAN+rVV10": 0.22, "optB88-vdW": 0.24, "RPBE": 0.22}}, "top_above_the_free_molecule_eV": {"covered": {"rev-vdW-DF2": -3.41, "r²SCAN+rVV10": -3.22, "optB88-vdW": -3.37, "RPBE": -2.26, "range": "1.15 eV, 38% of their mean size (0.19 eV without RPBE)", "signs": "agree"}, "clean": {"rev-vdW-DF2": -3.67, "r²SCAN+rVV10": -3.47, "optB88-vdW": -3.55, "RPBE": -2.52}}, "top_above_the_products_eV": {"covered": {"rev-vdW-DF2": 0.78, "r²SCAN+rVV10": 0.94, "optB88-vdW": 0.74, "RPBE": 1.02, "range": "0.28 eV, 32% of their mean size (0.20 eV without RPBE)"}, "clean": {"rev-vdW-DF2": 0.4, "r²SCAN+rVV10": 0.47, "optB88-vdW": 0.37, "RPBE": 0.34}}, "reaction_energy_eV": {"covered": {"rev-vdW-DF2": -0.64, "r²SCAN+rVV10": -0.78, "optB88-vdW": -0.6, "RPBE": -0.8, "range": "0.20 eV, 28% of their mean size (0.18 eV without RPBE)", "signs": "agree"}, "clean": {"rev-vdW-DF2": -0.18, "r²SCAN+rVV10": -0.25, "optB88-vdW": -0.13, "RPBE": -0.12}}, "rise_of_the_top_from_the_clean_face_eV": {"rev-vdW-DF2": 0.25, "r²SCAN+rVV10": 0.25, "optB88-vdW": 0.18, "RPBE": 0.26, "range": "0.08 eV, 34% of their mean size (0.07 eV without RPBE)", "signs": "agree"}, "rates": {"about": "By transition-state theory, at kT/h over the highest in free energy of the top and the two sides, with no tunnelling, diffusion or count of equivalent paths. Where two fragments meet, a constant is per site, and is to be multiplied by both coverages. The adsorbate's atoms vibrate harmonically on a rigid slab, with imaginary modes and those under 50 cm⁻¹ raised to that, which understates the entropy of what is loosely bound. They leave out the layer's own vibrations and the entropy of its arrangements.", "°C": [200, 300, 400], "forward": {"rev-vdW-DF2_zero_point_change_to_the_top_eV": 0.0, "rev-vdW-DF2_prefactor_over_the_top_at_300_°C_per_s": "1.9e+12", "log10_rate_constant_per_s": {"rev-vdW-DF2": [10.8, 11.0, 11.2], "r²SCAN+rVV10": [10.6, 10.9, 11.1], "optB88-vdW": [10.8, 11.1, 11.3], "RPBE": [9.9, 10.4, 10.6], "range": [0.9, 0.7, 0.7], "range_without_RPBE": [0.2, 0.2, 0.2]}}, "backward": {"rev-vdW-DF2_zero_point_change_to_the_top_eV": -0.01, "rev-vdW-DF2_prefactor_over_the_top_at_300_°C_per_s": "1.3e+12", "log10_rate_constant_per_s": {"rev-vdW-DF2": [3.8, 5.3, 6.3], "r²SCAN+rVV10": [2.1, 3.9, 5.1], "optB88-vdW": [4.3, 5.7, 6.6], "RPBE": [1.3, 3.2, 4.5], "range": [3.0, 2.5, 2.1], "range_without_RPBE": [2.2, 1.8, 1.5]}}, "from_the_gas": {"about": "Of an ideal gas that is trapped at every collision, and then either leaves or takes this step, on 15 sites a nm².", "collisions_per_site_and_s_at_10_Pa": [7100.0, 6400.0, 5900.0], "log10_chance_per_collision": {"rev-vdW-DF2": [0.0, 0.0, 0.0], "r²SCAN+rVV10": [0.0, 0.0, 0.0], "optB88-vdW": [0.0, 0.0, 0.0], "RPBE": [0.0, 0.0, 0.0], "range": [0.0, 0.0, 0.0], "range_without_RPBE": [0.0, 0.0, 0.0]}}}, "in_rev-vdW-DF2": {"apart": {"NiCl2*": "Ni to 3 Si; Cl to 1 Si (×2)", "NiCl*": "Ni to 3 Si", "Cl*": "Cl to 1 Si"}, "along_the_path": {"before": {"eV_against_the_top_on_the_structures_mesh": -0.09, "parting_Ni1–Cl3_Å": 2.18, "bonded": "Ni to 3 Si; Cl to 1 Si"}, "top": {"eV_against_the_top_on_the_structures_mesh": 0.0, "parting_Ni1–Cl3_Å": 2.23, "bonded": "Ni to 3 Si; Cl to 1 Si"}, "after": {"eV_against_the_top_on_the_structures_mesh": -0.53, "parting_Ni1–Cl3_Å": 3.04, "bonded": "Ni to 3 Si; Cl to 1 Si"}}, "at_the_top": {"bonds_to_the_slab_Å": {"Ni1–Si(l)": [2.13, 2.23, 2.25], "Cl2–Si(l)": [2.31]}, "own_bonds_Å": {"Ni1–Cl2": 2.34, "Ni1–Cl3": 2.23}, "bader_charge_e": -1.42, "bader_charges_e": {"Ni1": -0.26, "Cl2": -0.61, "Cl3": -0.54}, "work_function_eV": {"the_layer_alone": 4.92, "with_it": 5.38}, "wavenumbers_cm-1": "48i 57 86 111 144 159 212 280 312", "structure_Å": "Ni1 0.00 0.00 2.58; Cl2 -1.12 1.83 3.51; Cl3 1.79 -0.89 3.57; Si(l) -1.94 0.67 1.69; Si(l) 0.24 -1.77 1.41; Si(l) 0.52 0.78 0.54"}}, "doubts": ["Some of these results are doubtful; see the notes after them."], "notes_on_the_results": {"doubts": ["NiCl2* moves an atom of the slab or the layer by 0.82 Å, so it doesn't simply lie on the face as that was cut.", "On PET-MAD 74 of 112 starts of NiCl2* broke up, so it may split as it lands. Its state is only the lowest that stayed whole.", "Cl* moves an atom of the slab or the layer by 0.79 Å, so it doesn't simply lie on the face as that was cut."]}, "run_times": ["a search for a fragment's layers with the learned potential PET-MAD (97 atoms): 3,870 s on 16 vCPUs (AMD EPYC).", "anneals by molecular dynamics, and relaxations with a learned potential, and not DFT (86 atoms): 100 s on one shared H100.", "relaxations with a learned potential, and not DFT (86 atoms): 1 s on one shared H100.", "rev-vdW-DF2 relaxation of a slab in our DFT code, 5 runs (86 atoms): 56 to 165 s each on 16 vCPUs (AMD EPYC, Intel Xeon).", "rev-vdW-DF2 single point on a slab in our DFT code, with a search for lower electronic states, 4 runs (86 to 89 atoms): 45 to 583 s each on 16 vCPUs (AMD EPYC, Intel Xeon).", "a search for a fragment's poses with the learned potential PET-MAD (89 atoms): 1,123 s on 16 vCPUs (AMD EPYC).", "a search for a step's saddles with the learned potential PET-MAD (89 atoms): 1,475 s on 16 vCPUs (AMD EPYC).", "rev-vdW-DF2 search for a saddle and its ends in our DFT code, with the learned potential PET-MAD choosing the steps (89 atoms): 2,585 s on 16 vCPUs (Intel Xeon).", "r²SCAN+rVV10 single point on a slab in our DFT code, with a search for lower electronic states, 2 runs (86 to 89 atoms): 115 to 415 s each on 16 vCPUs (AMD EPYC, Intel Xeon).", "optB88-vdW single point on a slab in our DFT code, with a search for lower electronic states, 2 runs (86 to 89 atoms): 66 to 113 s each on 16 vCPUs (Intel Xeon).", "RPBE single point on a slab in our DFT code, with a search for lower electronic states, 2 runs (86 to 89 atoms): 58 to 77 s each on 16 vCPUs (AMD EPYC, Intel Xeon).", "rev-vdW-DF2 force constants of an adsorbate by finite differences in our DFT code (89 atoms): 392 s on 16 vCPUs (Intel Xeon)."]}